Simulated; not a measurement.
{"formula": "La3OS3", "space_group": "Pnma", "property": "magnetic ground state among collinear orders", "method": {"name": "r²SCAN", "program": "dft", "known_error": "On insulators without a U in our tests, it told rightly whether a magnet has a net moment or is an antiferromagnet in 124 of 135, missed measured ordered moments by 0.4 μB on average, and gave an order to 9 of 22 that really have none. Its competing phases and elements may have used any of our builds. Put on one zero, their energies agreed within 0.13 meV per atom in nine of ten, but about one magnetic run in fifty ended in another state."}, "notes": ["The moments are spins alone, and a site's is that within a sphere whose radius is about 0.4 of its atom's shortest bond.", "A label such as La2 counts that element's sites, in the structure's order."], "caution": "Some of these results are doubtful; see the notes after them.", "values": {"magnetic_order": "antiferromagnetic", "kind_of_order_is_decided_in_this_method": true, "net_moment_μB_per_formula_unit": 0.0, "site_moments_μB": {"La2": [0.07, -0.07], "La3": [0.04, -0.04]}, "list_of_orders": [{"order": "the ground state's order", "energy_meV_per_magnetic_atom": -15.3}, {"order": "no moments", "energy_meV_per_magnetic_atom": 0}]}, "structure": {"cell": {"a": 11.89, "b": 4.118, "c": 13.247}, "sites": [["La", "4c", 0.033, 0.25, 0.1556], ["La", "4c", 0.1078, 0.25, 0.6097], ["La", "4c", 0.2435, 0.25, 0.8727], ["O", "4c", 0.0515, 0.25, 0.8035], ["S", "4c", 0.068, 0.25, 0.3878], ["S", "4c", 0.2708, 0.25, 0.216], ["S", "4c", 0.3529, 0.25, 0.5077]], "relaxed_in": "r²SCAN", "starting_structure": "a calculated one from the Alexandria database"}, "ground_state": {"method": "r²SCAN", "program": "dft", "energy_above_hull_meV_per_atom": 25}, "notes_on_the_results": {"notes": ["By their coarse meshes of k-points, the list's energies can be several meV off.", "Spins are opposed in all of the La2–La3 pairs at 3.84 Å and in none of the La2–La2 pairs at 4.12 Å. The pairs that S bridges at over 140° are La–S–La at 5.63 Å (151°) and 5.98 Å (176°), all opposed.", "This is the lowest state found from ten collinear starts. The list's distances and energies, per magnetic atom, are from rougher runs with fewer k-points, on the structure relaxed from parallel spins. With the two compared states relaxed and with the full k-points, this state lies 18.4 meV per magnetic atom below the state without moments. The atoms that count as magnetic here are 2/3 of the La.", "In r²SCAN, a gap as narrow as this crystal's is often half the real one, or less."]}}